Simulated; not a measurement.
{"formula": "ZnNiMnO(PO4)2", "space_group": "Pnma", "property": "magnetic ground state among collinear orders", "method": {"name": "r²SCAN+U (U = 2.4 eV on Ni and 1.7 eV on Mn)", "program": "dft", "known_error": "On oxides and halides with a U in our tests, it told rightly whether a magnet has a net moment or is an antiferromagnet in 158 of 184, missed measured ordered moments by 0.3 μB on average, and gave an order to 10 of 11 that really have none. Its competing phases and elements may have used any of our builds. Put on one zero, their energies agreed within 0.13 meV per atom in nine of ten, but about one magnetic run in fifty ended in another state."}, "notes": ["The moments are spins alone, and a site's is that within a sphere whose radius is about 0.4 of its atom's shortest bond.", "A label such as O1 counts that element's sites, in the structure's order.", "In our tests on oxides, the gap in r²SCAN with a U missed measured ones by 0.5 eV on average, and was about as often too wide as too narrow."], "caution": "Some of these results are doubtful; see the notes after them.", "structure": {"cell": {"a": 13.95, "b": 6.117, "c": 7.443}, "sites": [["Zn", "4c", 0.1666, 0.25, 0.1931], ["Ni", "4a", 0, 0, 0], ["Mn", "4c", 0.1113, 0.25, 0.6657], ["P", "4c", 0.2934, 0.25, 0.5894], ["P", "4c", 0.4414, 0.25, 0.1384], ["O", "4c", 0.0123, 0.25, 0.1989], ["O", "4c", 0.0483, 0.25, 0.8653], ["O", "4c", 0.2114, 0.25, 0.4454], ["O", "4c", 0.2356, 0.25, 0.7662], ["O", "4c", 0.4966, 0.25, 0.9638], ["O", "8d", 0.1262, 0.5549, 0.6525], ["O", "8d", 0.1442, 0.5432, 0.0795]], "relaxed_in": "r²SCAN+U (U = 2.4 eV on Ni and 1.7 eV on Mn)", "starting_structure": "a calculated one from the Alexandria database"}, "values": {"magnetic_order": "ferrimagnetic", "kind_of_order_is_decided_in_this_method": false, "net_moment_μB_per_formula_unit": 1.0, "magnetisation_T": 0.073, "site_moments_μB": {"Ni": -1.68, "Mn": 2.33, "O1": -0.05, "O2": 0.03}, "list_of_orders": [{"order": "spins opposed in none of the Ni–Ni pairs at 3.05 Å, all of the Mn–Ni pairs at 3.32 Å, all of the Mn–Mn pairs at 5.01 Å and half of the Mn–Ni pairs at 5.78 Å", "energy_meV_per_magnetic_atom": -28}, {"order": "the ground state's order (spins opposed in none of the Ni–Ni pairs at 3.05 Å, all of the Mn–Ni pairs at 3.32 Å, none of the Mn–Mn pairs at 5.01 Å and all of the Mn–Ni pairs at 5.78 Å)", "energy_meV_per_magnetic_atom": -27}, {"order": "spins opposed in none of the Ni–Ni pairs at 3.05 Å, all of the Mn–Ni pairs at 3.32 Å, none of the Mn–Mn pairs at 5.01 Å and none of the Mn–Ni pairs at 5.78 Å", "energy_meV_per_magnetic_atom": -26}, {"order": "spins opposed in all of the Ni–Ni pairs at 3.05 Å, half of the Mn–Ni pairs at 3.32 Å, all of the Mn–Mn pairs at 5.01 Å and half of the Mn–Ni pairs at 5.78 Å", "energy_meV_per_magnetic_atom": -18.9}, {"order": "parallel spins", "energy_meV_per_magnetic_atom": 0}]}, "ground_state": {"method": "r²SCAN+U", "program": "dft", "energy_above_hull_meV_per_atom": 50}, "notes_on_the_results": {"notes": ["By their coarse meshes of k-points, the list's energies can be several meV off.", "The magnetic order is undecided, since the lowest states are too close to rank with confidence. One of them has opposed spins and no net moment, and the values are for another. Spins are parallel out to 3.06 Å, and opposed in all of the Mn–Ni pairs at 3.31 Å.", "No state is clearly lower than this one, of those found from 31 collinear starts. The list's distances and energies, per Ni or Mn atom, are from rougher runs with fewer k-points, on the structure relaxed from parallel spins. With the two compared states relaxed and with the full k-points, this state lies 30 meV per Ni or Mn atom below parallel spins. The gap depends on the order: in r²SCAN+U and on the same k-points, another state, with opposed spins and no net moment, has a gap that is 0.15 eV wider. The list leaves out further states, from −23 up."]}}